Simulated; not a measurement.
{"material": "amorphous In₇₇Sn₂₃ oxide", "nominal_atomic_percent": {"In": 29.45, "O": 61.76, "Sn": 8.8}, "how_its_cells_were_made": "The learned potential PET-MAD-S 1.6 cooled 6 melts of about 102 atoms (starting temperature 3500 to 3700 K) at 78 to 240 K/ps, with its pressure corrected to DFT's, to 45% of their starting temperature, and then to 300 K in a few ps. VASP, in r²SCAN+rVV10 without spin, then relaxed each glass's atoms and volume at 0 K. Springs kept the hot anions from pairing. So fast a quench leaves more disorder than a real glass has, and the composition may really crystallise or unmix.", "cells": 6, "density": {"method": "The volume that VASP's r²SCAN+rVV10 gave after the learned potential's quench.", "known_error": "It was 4% from the measured density (root mean square) in 45 oxide glasses and dense films.", "g_per_cm3": 6.8}, "thermal_conductivity": {"method": "Calculated by the harmonic theory of Allen and Feldman, in r²SCAN+rVV10 without spin, by our plane-wave PAW DFT code. That relaxed each cell's atoms again at its volume, to 0.003 eV/Å, and found its force constants by perturbation theory, at 500 eV and Γ. They were interpolated to 4×4×4 wavevectors, with the long-ranged forces of the Born charges. A mode's diffusivity sums its couplings to the others by the heat flux, and we gave that sum's delta function a Gaussian's standard deviation of 0.97 to 1 meV, which is four spacings of the lower half of the modes. The modes have Bose–Einstein statistics, and the structure is frozen at every temperature. Anharmonicity, the long free paths of sound waves, any electrons' heat and a film's interfaces are left out.", "known_error": "It usually reads low, and it failed its check on films. For about 55 bulk oxide glasses at room temperature, it gave a median 0.8 of the measured value, and 0.65 to 1.1 for eight in ten. About a quarter of those were measured as diffusivities, which we multiplied by our own heat capacities. For 19 oxide and nitride films the median was 0.8 too, but that range was 0.5 to 1.6, and it predicted the changes between one laboratory's films no better than assuming none. In–Zn and In–Ga–Zn oxides read 0.45 to 0.75, and no oxide of Hf or Zr could be checked. Other temperatures are nearly unchecked, and the cold values can be much lower still, as Si₃N₄'s was at 100 K.", "numerical_tests": "In tests on three to fourteen oxide cells each, other k-points, a higher cutoff or HSE06 moved the value at 300 K by under 2%. Twice the atoms moved Al₂O₃'s by 2%, and SiO₂'s by −1 ± 8%. VASP's force constants, with our own sum, agreed within 3% in two cells.", "cautions": ["Some of these results are doubtful; see the notes after them."], "at_300_k_w_per_m_k": 0.772, "its_standard_error_over_the_cells": 0.02, "by_cell_at_300_k_w_per_m_k": {"1": 0.763, "2": 0.692, "3": 0.772, "4": 0.773, "5": 0.833, "6": 0.801}, "thermal_diffusivity_at_300_k_mm2_per_s": 0.314, "by_temperature_w_per_m_k": {"100 K": 0.435, "150 K": 0.569, "200 K": 0.663, "250 K": 0.728, "300 K": 0.772, "400 K": 0.826, "500 K": 0.855, "600 K": 0.872}, "notes_on_the_results": {"cautions": ["In cell 4, the Bragg reflections are near or over our limit for a glass, so there may be some crystalline order.", "In cell 2, some interpolated modes away from Γ are imaginary, and are left out."]}}, "minimum_thermal_conductivity": {"method": "Cahill and Pohl's formula, for comparison, with the speeds of sound from Voigt's averages of VASP's r²SCAN+rVV10 elastic constants. For those a learned potential proposed how the ions follow a strain.", "known_error": "For about 75 oxides and nitrides, the value at 300 K was a median 1.0 times the measured one, and 0.7 to 1.6 for eight in ten. Such cells' Young's moduli average about a fifth under the measured ones, so the speeds are probably a tenth low.", "longitudinal_and_transverse_speeds_km_per_s": [4.97, 2.48], "at_300_k_w_per_m_k": 0.89, "at_high_temperature_w_per_m_k": 0.99}, "thermodynamics": {"method": "Our harmonic sums over the same r²SCAN+rVV10 modes of our DFT code, at constant volume.", "known_error": "They weren't checked against measurements. They leave out anharmonicity, expansion, the glass transition and the configurational entropy.", "heat_capacity_j_per_g_k": {"100 K": 0.163, "150 K": 0.236, "200 K": 0.292, "250 K": 0.333, "300 K": 0.362, "400 K": 0.398, "500 K": 0.418, "600 K": 0.43}, "vibrational_entropy_at_300_k_j_per_k_and_mole_of_atoms": 21.9, "zero_point_energy_mev_per_atom": 62.1}, "vibrations": {"method": "Our sums over the same harmonic r²SCAN+rVV10 modes and Allen–Feldman diffusivities of our DFT code, with the cells pooled. A participation ratio is 1 where all atoms share a mode's energy equally.", "known_error": "They weren't checked against measurements. In four cells of various glasses, VASP's wavenumbers agreed within about 5 cm⁻¹ (root mean square). So small a cell describes the lowest band poorly, and overstates a localised mode's participation ratio.", "columns": ["per cent of the modes", "their mean diffusivity in mm²/s", "per cent of the conductivity at 300 K", "their mean participation ratio at Γ", "per cent of the infrared intensity at Γ, by the Born charges of every cell"], "by_wavenumber_per_cm": {"0 to 50": [2.0, 0.792, 6.5, 0.2, 0.3], "50 to 100": [9.5, 0.466, 17.7, 0.27, 1.5], "100 to 150": [11.7, 0.419, 19.2, 0.31, 2.5], "150 to 200": [10.1, 0.369, 14.3, 0.36, 4.7], "200 to 250": [8.9, 0.261, 8.6, 0.37, 6.1], "250 to 300": [7.0, 0.189, 4.6, 0.34, 8.5], "300 to 350": [6.6, 0.21, 4.6, 0.26, 10.6], "350 to 400": [6.0, 0.226, 4.3, 0.25, 13.4], "400 to 450": [6.6, 0.261, 5.0, 0.26, 15.9], "450 to 500": [6.8, 0.278, 5.1, 0.28, 13.2], "500 to 550": [6.4, 0.26, 4.1, 0.27, 8.6], "550 to 600": [6.5, 0.22, 3.2, 0.23, 6.3], "600 to 650": [5.2, 0.17, 1.8, 0.17, 4.0], "650 to 700": [4.2, 0.109, 0.8, 0.11, 2.6], "700 to 750": [1.8, 0.052, 0.2, 0.07, 1.2], "750 to 800": [0.6, 0.019, 0.0, 0.03, 0.6], "850 to 900": [0.1, 0.011, 0.0, 0.01, 0.1]}}, "dielectric_response": {"method": "Perturbation theory in r²SCAN+rVV10 by our DFT code, on a shifted 2×2×2 mesh, with the ions' part from the harmonic modes at Γ. One soft mode can dominate that part in a cell, so these are medians over every cell.", "known_error": "These weren't themselves checked against measurements. In 356 oxide cells both constants were a median 2% above those of a method in VASP, whose static constant erred by about 25% against measured oxides. That one was 1.6 to 1.8 times too high for five of nine films with much La or Zr, and only 0.4 to 0.6 of the four highest measured constants, those of Nb₂O₅, SrTa₂O₆, LaLuO₃ and a bismuth borate.", "electronic_dielectric_constant": 4.46, "static_dielectric_constant": 15.9, "mean_born_charges_e": {"In": 3.28, "O": -2.13, "Sn": 4.02}}, "notes_on_the_results": {"remarks": ["2 of the 6 melts showed Bragg peaks at first, and ended amorphous only when cooled again, faster."]}, "run_times": ["r²SCAN+rVV10 relaxation, perturbation theory with a field and Allen–Feldman sums in our DFT code, 6 runs (102 atoms): 645 to 784 s each on 16 vCPUs (AMD EPYC)."]}